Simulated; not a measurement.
{"formula": "CsCN3O6", "space_group": "P2_1/c", "property": "band gap", "method": {"name": "HSE06, without phonons or spin–orbit coupling, but for the values that name the coupling", "program": "dft", "known_error": "In our tests on 150 semiconductors to which it gave 1 to 4 eV, HSE06 missed the measured gap by 0.3 eV on average, and was up to about 1 eV too narrow in ionic ones."}, "notes": ["HSE06's band edges were sought on its k-mesh, at points where the ground state's bands lie at or near their edges, and where its own levels pointed to a narrower gap. So a place that symmetry doesn't fix is usually taken from those bands, and is only rough.", "Coordinates of k are in the reciprocal axes of the conventional cell."], "values": {"band_gap_eV": 3.62, "gap_type": "indirect, but nearly direct", "valence_top_at": "zone-boundary point k = (0.5, 0.5, −0.5)", "conduction_bottom_at": "zone-boundary point k = (0.5, 0, 0)", "least_direct_gap_eV": 3.64, "least_direct_gap_at": "near k = (0.44, 0.01, −0.17)", "band_gap_with_spin_orbit_eV": 3.62}, "structure": {"cell": {"a": 8.147, "b": 8.396, "c": 11.494, "beta": 124.97}, "sites": [["Cs", "4e", 0.1216, 0.1204, 0.3842], ["C", "4e", 0.4, 0.6006, 0.6213], ["N", "4e", 0.2766, 0.5173, 0.6522], ["N", "4e", 0.3178, 0.7207, 0.519], ["N", "4e", 0.4021, 0.0487, 0.8107], ["O", "4e", 0.1332, 0.7394, 0.4463], ["O", "4e", 0.1526, 0.5926, 0.6586], ["O", "4e", 0.301, 0.1275, 0.1714], ["O", "4e", 0.3101, 0.0731, 0.865], ["O", "4e", 0.3242, 0.5204, 0.1951], ["O", "4e", 0.4289, 0.6958, 1.0034]], "relaxed_in": "r²SCAN", "starting_structure": "a measured one from the Crystallography Open Database"}, "ground_state": {"method": "r²SCAN", "program": "dft", "energy_above_hull_meV_per_atom": 473, "band_gap_eV": 2.56, "magnetic_order": "none"}, "notes_on_the_results": {"notes": ["Spin–orbit coupling doesn't change the gap in r²SCAN on this structure, and so is taken not to change HSE06's."]}, "run_times": {"this_property": ["HSE06 single point with band energies (44 atoms, 3×3×3 k-mesh, bands at 9 k-points): 43 s on 32 vCPUs (AMD EPYC).", "r²SCAN+SOC single point with band energies (44 atoms, 3×3×3 k-mesh, with a search for the band edges over many further k-points): 37 s on 16 vCPUs (AMD EPYC).", "Together these used 33 vCPU-minutes.", "Of these, the runs added for a study of the band edges with spin–orbit coupling (methods run: r²SCAN+SOC) used 9.9 vCPU-minutes.", "A calculation may also rest on runs that weren't added for it."]}}